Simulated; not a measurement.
{"formula": "Tl2GeSe3", "space_group": "P-1", "property": "point defect", "of": {"defect": "Mn on Ge's site"}, "method": {"name": "DD-RSH-CAM supercell at one k-point, with the atoms held where r²SCAN+rVV10 left them after a search in PBEsol, and corrected for its size", "program": "VASP 6.6.1, with our DFT code for the band gap and the permittivities, and pydefect 0.10.1 for the correction", "known_error": "Only four levels of V to Ni in semiconductors were checked, which were 0.5 eV from measured ones on average and up to 1.2."}, "notes": ["Charges from +3 to −3 were calculated, in a supercell of 48 atoms whose images lie 11.2 Å apart. There, at one mean-value k-point, away from Γ, VASP relaxed 41 defect structures with PBEsol, and then, with r²SCAN+rVV10, the best at each charge that the defect held. A relaxation stops, often at its first step in the second functional, once it is predicted to gain under 4 meV more in the first or 8 meV in the second, and that gain is counted. One that runs out of steps may have up to 50 meV left. The size correction (after Kumagai and Oba) uses a static permittivity of 15 to 28 by axis.", "Only the nearest neighbours are listed, so longer bonds may be left out.", "The remaining notes are on the crystal's structure and ground state.", "The gap in r²SCAN+rVV10 is typically 20 to 30% too narrow, by our tests."], "caution": "Some of these results are doubtful; see the notes after them.", "values": {"host_band_gap_eV": 1.74}, "structure": {"cell": {"a": 6.893, "b": 6.885, "c": 8.728, "alpha": 91.09, "beta": 110.97, "gamma": 113.61}, "sites": [["Tl", "2i", 0.1126, 0.4422, 0.3322], ["Tl", "2i", 0.2503, 0.1778, 0.8938], ["Ge", "2i", 0.4318, 0.0483, 0.3126], ["Se", "2i", 0.2245, 0.9656, 0.4932], ["Se", "2i", 0.2357, 0.7755, 0.0794], ["Se", "2i", 0.4842, 0.6025, 0.7353]], "relaxed_in": "r²SCAN+rVV10", "starting_structure": "a calculated one from the Materials Project"}, "ground_state": {"method": "r²SCAN+rVV10", "program": "our DFT code", "energy_above_hull_meV_per_atom": 0, "magnetic_order": "none"}, "notes_on_the_results": {"notes": ["VASP then ran DD-RSH-CAM on six of the defect's structures and on the perfect cell, with the atoms held. Those are the states that were stable in r²SCAN or might become so, with any other spin that lay lowest in PBEsol but that neither of the two could hold, and the hybrid hasn't tested any other charge. The valence-band top is the perfect cell's highest level, moved by r²SCAN's step from its k-point to the true top, and the gap of 1.7 eV is DD-RSH-CAM's by our DFT code. These values leave out spin–orbit coupling, which narrows the ground state's gap by 0.04 eV. DD-RSH-CAM's share of exact exchange falls from 100% at short range to 12% at long range, which is the inverse of the crystal's electronic permittivity, and is half way between at 0.4 Å.", "As the Fermi level rises through the gap, the defect's charge seems to go from +3 to −1, then −2. (+3/−1) isn't settled: at a charge of +2, a further electron may well be held like the one before it, but this method can't show by how much. Whatever that state's energy, the charges +3 and +1 cross 0.36 eV above the valence-band top and 1.37 eV below the conduction-band bottom. The charge of +3 may not be stable at all, since the state at a charge of 0 may lie lower. The charge of −1 may not be stable at all, since the state at a charge of +2 may lie lower. (−1/−2) isn't settled, and came out 0.26 eV above the valence-band top and 1.48 eV below the conduction-band bottom.", "Counting from the valence-band top, the study from r²SCAN+rVV10's energies, in HSE06's gap of 1.6 eV, has (+1/0) at 0.18 eV; (0/−1) at 0.36 eV; (−1/−2) at 0.71 eV. That puts (+1/0) 1.42 eV, (0/−1) 1.24 eV and (−1/−2) 0.89 eV below HSE06's conduction-band bottom.", "At a charge of +3, with two unpaired electrons and 68% of the atoms' spin on one Mn, it has 4 Se at 2.28 to 2.38 Å, where Ge had 4 Se at 2.31 to 2.42 Å, and one Se atom has moved 1.0 Å off its site. At a charge of −1, with four unpaired electrons and 88% of the atoms' spin on one Mn, it has 4 Se at 2.38 to 2.48 Å, where Ge had 4 Se at 2.31 to 2.42 Å. At a charge of −2, with five unpaired electrons and 99% of the atoms' spin on one Mn, it has 4 Se at 2.46 to 2.56 Å, where Ge had 4 Se at 2.31 to 2.42 Å.", "At a charge of +3, DD-RSH-CAM leaves a force of 2.2 eV/Å, net of any in the perfect cell, on an atom, so that state might gain up to some tenths of an eV by relaxing. At a charge of +3 a carrier has a wide orbital, which in so small a cell gains up to 0.19 eV too much by exchange with itself, so it may be bound that much less.", "Where Mn has a partly filled d or f shell, its levels are less sure, since its structures and spins come from semilocal functionals, and a hybrid too can misplace such a shell. At a charge of +3 the host's own atoms have taken moments in the hybrid, which the runs without spin lack. That can make it far too stable, so these levels and energies can't be trusted.", "These further numbers aren't settled. A state at a charge of −3 isn't counted, since a carrier is held only weakly or loosely, and a distortion that wasn't calculated might trap it. If it is counted, then by DD-RSH-CAM's own states, at +3, +1, 0, −1, −2 and −3, (0/−1) lies 0.08 eV inside the valence band, (+3/−1) lies 0.06 eV above the valence-band top and the uncounted state at a charge of −3 misses being stable by 0.52 eV. The energy of so spread an electron depends on the cell. At its one k-point, the perfect crystal's lowest empty level lies 0.38 eV above the conduction-band bottom, and the electron gains up to 0.19 eV by exchange with itself. The energy of so spread a hole depends on the cell. At its one k-point, the perfect crystal's highest filled level lies 0.28 eV below the valence-band top, and the hole gains up to 0.19 eV by exchange with itself."]}, "run_times": {"this_property": ["Our DFT code, r²SCAN DFPT permittivity and Born charges with their ground state (12 atoms, 80 k-points, 180-point k-mesh for the density and further k-points of its own for the field's response): 4.5 min on 16 vCPUs (Intel Xeon).", "Our DFT code, RPA@r²SCAN dielectric matrix at one q-point with its ground state (12 atoms, 2 k-points, 1,451 empty bands, 150 eV screening cutoff): 73 s on 16 vCPUs (Intel Xeon).", "Our DFT code, DD-RSH-CAM single point (12 atoms, 48 k-points): 2.7 min on 32 vCPUs (Intel Xeon).", "Our DFT code, DD-RSH-CAM's screened stand-in single point with band energies (12 atoms, 48 k-points, bands at 5 k-points): 5.2 min on 32 vCPUs (Intel Xeon).", "Our DFT code, r²SCAN single point (12 atoms, 36 k-points): 15 s on 4 vCPUs (AMD EPYC).", "Our DFT code, r²SCAN single point (12 atoms, 120 k-points): 12 s on 16 vCPUs (AMD EPYC).", "Our DFT code, r²SCAN single point with band energies, 3 runs (12 atoms, 36 k-points): from 11 s (bands at 75 k-points) to 15 s (bands at 106 k-points) on 16 vCPUs (AMD EPYC), summing to 39 s.", "Our DFT code, HSE06 single point with band energies (12 atoms, 48 k-points, bands at 5 k-points): 2.6 min on 32 vCPUs (Intel Xeon).", "Our DFT code, r²SCAN single point with band energies (12 atoms, 60 k-points, bands at 4 k-points): 34 s on 4 vCPUs (Intel Xeon).", "Our DFT code, r²SCAN DFPT Γ-point phonons, permittivity and Born charges with their ground state (12 atoms, 80 k-points, 180-point k-mesh for the density and further k-points of its own for the field's response): 2.4 min on 16 vCPUs (AMD EPYC).", "Our DFT code, r²SCAN DFPT Γ-point phonons with their ground state (12 atoms, 280 k-points): 3.2 min on 16 vCPUs (AMD EPYC).", "pydefect, finite-size charge corrections, 49 runs: 2 to 3 s each on 4 vCPUs, summing to 1.9 min.", "Its runs, timed or not, include those on the perfect crystal, and the semilocal search for the defect's structures."]}}